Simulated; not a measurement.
{"formula": "ScTiAs", "space_group": "P4/nmm", "property": "altermagnetism and spin splitting", "method": {"name": "r²SCAN", "program": "dft", "known_error": "Its classing of a given order agreed with a second analysis for all 137 antiferromagnets in our tests, so it is as sure as the calculated order and structure."}, "notes": ["In the calculated order, spins are opposed in half of the Ti–Ti pairs at 2.71 Å and in half at 3.83 Å. The real crystal's pattern can be another."], "caution": "The crystal's structure or ground state is in some doubt; see the notes after the results.", "values": {"is_altermagnet": false, "largest_spin_moment_within_a_sphere_μB": 0.38}, "structure": {"origin_choice": 2, "cell": {"a": 3.831, "c": 7.293}, "sites": [["Sc", "2c", 0.25, 0.25, 0.3542], ["Ti", "2a", 0.75, 0.25, 0], ["As", "2c", 0.25, 0.25, 0.7381]], "relaxed_in": "r²SCAN", "starting_structure": "a calculated one from the Alexandria database"}, "ground_state": {"method": "r²SCAN", "program": "dft", "energy_above_hull_meV_per_atom": 0, "magnetic_order": "antiferromagnetic", "kind_of_order_is_decided_in_this_method": false}, "notes_on_the_results": {"notes": ["It isn't an altermagnet, since a translation takes one spin's atoms to the other's, which makes the two spins' bands the same at every k-point. None of the orders that were searched is one.", "The remaining notes are on the crystal's structure and ground state.", "The magnetic order is undecided, since the lowest states are too close to rank with confidence. DFT often gives a metal weak moments that the real one lacks, so this one's may not be real."]}}